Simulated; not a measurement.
{"material": "amorphous Ga₇₁Mg₂₉ oxide", "family": "amorphous oxide semiconductors", "design": {"base": "Ga", "second": "Mg", "second_percent": 29, "third": null, "third_percent": 0, "fourth": null, "fourth_percent": 0}, "nominal_atomic_percent": {"Ga": 30.15, "Mg": 12.31, "O": 57.54}, "method": "One cell of this glass, which learned potentials quenched from the melt and DFT then relaxed. One cell's values scatter about the glass's. Springs kept the hot anions from pairing. So fast a quench leaves more disorder than a real glass has, and the composition may really crystallise or unmix. VASP then calculated the cells in r²SCAN+rVV10 at one k-point, without spin. A cell counts as relaxed if no force is over 0.15 eV/Å. A learned potential proposes how the ions follow a strain or a field, and directions in which it slides are pinned. That can leave one cell's modulus a fifth too high. The moduli are Voigt's averages, an upper bound. Neighbours are counted within 1.32 times the cation's usual distance to its three nearest anions, and their means are over the cations. The mean bond length averages each kind of bond's median. The formation energy is from the elements' crystals and molecules, whose runs had their own cutoff and k-meshes, with no correction. The electrons' responses are plain r²SCAN's. The spectrum is of independent electrons on a finer mesh, with the empty bands raised by HSE06's shift. Tauc's line is fitted where α is 30,000 to 200,000 per cm, and no gap is given where it ends well below the cells' lowest transitions. The index is at 633 nm, from ε∞ in a finite field, with that spectrum's dispersion.", "check_against_measurements": {"summary": "Against measurements on dense films and bulk glasses of oxides and oxynitrides, this method's mean error, and its root-mean-square error in a change, were: density 1% low and 5% (45 cases); Young's modulus 18% low and 21% (29 cases); index 1% high and 3% (34 cases); dielectric constant κ 3% low and 37% (76 cases); Tauc gap 13% low and 23% (31 cases, and 1 with no value). Over amorphous materials of all sorts, they were 1% high and 2% for 50 bond lengths, and 1% high and 13% for 53 coordination numbers. No formation energy or thermal conductivity was compared.", "properties": {"density": {"bar": "met", "least_change_taken_as_resolved": "12%"}, "Young's modulus": {"bar": "missed, with an error in a change of 21% (23% among films), against a bar of 11% and 64% for predicting no change", "least_change_taken_as_resolved": "26%"}, "refractive index": {"bar": "missed, with an error in a change of 4.1% among films, against a bar of 3.5% and 19% for predicting no change", "least_change_taken_as_resolved": "7%"}, "dielectric constant κ": {"bar": "missed, with an error in a change of 37% (45% among films), against a bar of 15% and 90% for predicting no change", "least_change_taken_as_resolved": "57%"}, "mean bond length": {"bar": "missed, with an error in a change of 2.7% among films, against a bar of 2% and 22% for predicting no change", "least_change_taken_as_resolved": "4%"}, "mean coordination number": {"bar": "missed, with an error in a change of 13% (15% among films), against a bar of 10% and 69% for predicting no change", "least_change_taken_as_resolved": "17%"}}}, "atoms_in_the_cell": {"Ga": 30, "Mg": 12, "O": 57}, "density_g_per_cm3": 4.563, "youngs_modulus_gpa": 100.812, "mean_coordination": 4.452, "mean_bond_length_angstrom": 1.913, "formation_energy_ev_per_atom": -2.224, "static_dielectric_constant": 10.861, "refractive_index": 1.817, "bulk_modulus_gpa": 90.433, "shear_modulus_gpa": 38.355, "electronic_dielectric_constant": 3.213, "hse06_gap_between_levels_at_gamma_ev": 3.801, "failures": [], "structure_from_the_learned_potential": {"cubic_cell_side_angstrom": 10.665, "positions_angstrom": {"Ga": [[3.407, 9.844, 0.234], [10.253, 7.77, 9.689], [1.431, 2.817, 5.216], [2.115, 9.846, 8.208], [3.412, 4.288, 7.172], [4.904, 3.391, 2.059], [8.727, 2.921, 0.082], [1.326, 6.399, 4.312], [2.429, 7.147, 9.65], [0.901, 1.478, 9.871], [10.513, 8.048, 5.759], [8.855, 2.666, 6.107], [3.532, 6.497, 1.636], [3.214, 7.525, 6.632], [6.328, 3.091, 8.541], [7.73, 5.811, 9.614], [5.436, 8.775, 9.157], [8.08, 6.96, 4.457], [9.653, 5.821, 1.519], [10.268, 0.24, 4.588], [4.454, 2.098, 5.336], [1.063, 4.262, 10.273], [9.761, 10.545, 7.731], [4.586, 0.398, 2.748], [6.599, 0.459, 7.337], [7.932, 4.198, 3.139], [5.005, 8.142, 3.868], [1.738, 4.053, 2.61], [7.629, 4.996, 6.63], [7.687, 9.691, 2.809]], "Mg": [[1.008, 8.348, 2.191], [6.311, 0.807, 0.299], [4.931, 5.812, 9.068], [0.382, 5.22, 7.38], [3.918, 2.134, 9.749], [6.736, 7.576, 1.071], [7.884, 7.865, 7.797], [2.527, 10.301, 4.885], [6.969, 1.35, 4.098], [5.144, 5.247, 4.456], [9.188, 10.286, 0.169], [1.376, 0.863, 2.114]], "O": [[3.18, 0.336, 1.634], [1.132, 5.717, 9.196], [6.389, 0.321, 2.412], [2.327, 7.046, 2.938], [6.137, 4.469, 2.843], [5.097, 7.298, 2.224], [3.512, 4.614, 2.359], [4.266, 7.031, 5.133], [8.988, 3.811, 1.653], [10.424, 9.813, 6.137], [1.568, 2.379, 3.237], [6.939, 5.674, 5.092], [8.798, 7.486, 6.081], [1.694, 3.761, 6.886], [6.174, 7.235, 9.883], [8.912, 5.816, 3.272], [3.58, 5.971, 10.54], [3.539, 6.05, 7.664], [5.113, 2.345, 0.627], [2.759, 1.471, 5.555], [8.581, 0.102, 3.956], [3.702, 8.359, 8.652], [10.344, 3.029, 9.809], [7.071, 3.239, 6.891], [6.942, 8.317, 3.851], [0.992, 10.249, 3.558], [1.146, 8.331, 8.847], [6.781, 5.943, 7.939], [7.465, 3.932, 9.73], [5.847, 0.956, 5.732], [2.573, 9.258, 6.502], [8.158, 1.224, 0.041], [0.706, 0.551, 8.264], [10.665, 7.688, 3.956], [1.24, 6.825, 6.191], [4.368, 3.897, 5.65], [2.167, 2.786, 10.344], [2.517, 8.299, 0.631], [4.844, 2.086, 3.496], [5.849, 1.326, 8.815], [0.32, 0.371, 0.563], [8.08, 9.055, 1.207], [6.506, 9.314, 7.754], [9.4, 4.408, 6.622], [9.19, 9.313, 9.02], [5.26, 9.785, 0.018], [9.19, 6.614, 8.752], [0.744, 4.935, 1.326], [4.559, 3.766, 8.621], [10.48, 1.874, 5.461], [1.232, 4.609, 4.316], [8.055, 2.89, 4.411], [8.029, 6.144, 0.703], [4.181, 9.76, 3.974], [10.468, 7.465, 0.833], [2.923, 0.297, 9.476], [8.421, 0.98, 7.113]]}}, "structure_relaxed_by_dft": {"cubic_cell_side_angstrom": 10.624, "positions_angstrom": {"Ga": [[3.398, 9.749, 0.189], [10.225, 7.714, 9.652], [1.418, 2.813, 5.232], [2.142, 9.793, 8.173], [3.39, 4.331, 7.162], [4.886, 3.403, 2.043], [8.738, 2.884, 0.028], [1.087, 6.333, 4.22], [2.428, 7.1, 9.57], [0.988, 1.432, 9.843], [10.445, 8.039, 5.799], [8.805, 2.657, 6.089], [3.425, 6.546, 1.628], [3.103, 7.416, 6.418], [6.291, 3.095, 8.49], [7.687, 5.781, 9.595], [5.454, 8.774, 9.184], [8.165, 6.941, 4.397], [9.649, 5.766, 1.495], [10.243, 0.244, 4.578], [4.434, 2.121, 5.325], [1.103, 4.235, 10.237], [9.719, 10.52, 7.725], [4.579, 0.406, 2.697], [6.557, 0.454, 7.314], [7.944, 4.151, 3.105], [5.026, 8.125, 3.84], [1.763, 4.004, 2.61], [7.576, 5.012, 6.57], [7.689, 9.666, 2.767]], "Mg": [[0.963, 8.385, 2.192], [6.314, 0.823, 0.302], [4.914, 5.807, 9.049], [0.317, 5.195, 7.396], [3.929, 2.122, 9.72], [6.708, 7.527, 1.114], [7.848, 7.829, 7.798], [2.549, 10.277, 4.872], [6.929, 1.334, 4.089], [5.14, 5.229, 4.367], [9.177, 10.223, 0.143], [1.389, 0.845, 2.108]], "O": [[3.16, 0.289, 1.608], [1.112, 5.697, 9.161], [6.398, 0.35, 2.391], [2.205, 7.043, 2.977], [6.16, 4.467, 2.779], [5.032, 7.292, 2.193], [3.514, 4.643, 2.407], [4.283, 6.962, 5.059], [9.002, 3.745, 1.614], [10.406, 9.798, 6.138], [1.629, 2.328, 3.255], [6.942, 5.675, 5.002], [8.745, 7.433, 6.108], [1.672, 3.791, 6.888], [6.154, 7.203, 9.879], [8.995, 5.715, 3.276], [3.555, 5.921, 10.503], [3.495, 6.137, 7.671], [5.113, 2.338, 0.627], [2.748, 1.468, 5.6], [8.551, 0.097, 3.961], [3.655, 8.494, 8.852], [10.36, 2.999, 9.725], [7.01, 3.242, 6.828], [6.962, 8.25, 3.766], [1.006, 10.179, 3.549], [1.128, 8.282, 8.757], [6.721, 5.928, 7.908], [7.441, 3.904, 9.689], [5.814, 0.945, 5.709], [2.61, 9.188, 6.462], [8.15, 1.189, 10.579], [0.72, 0.544, 8.223], [10.423, 7.707, 3.957], [1.202, 6.776, 6.111], [4.335, 3.937, 5.623], [2.21, 2.777, 10.394], [2.472, 8.22, 0.674], [4.816, 2.096, 3.481], [5.783, 1.331, 8.78], [0.336, 0.327, 0.57], [8.057, 9.011, 1.16], [6.482, 9.272, 7.741], [9.346, 4.402, 6.586], [9.145, 9.245, 8.973], [5.273, 9.784, 0.085], [9.161, 6.545, 8.723], [0.783, 4.916, 1.328], [4.527, 3.79, 8.596], [10.439, 1.87, 5.462], [1.132, 4.547, 4.286], [8.035, 2.85, 4.38], [8.0, 6.102, 0.736], [4.204, 9.745, 3.972], [10.429, 7.436, 0.841], [2.872, 0.355, 9.462], [8.373, 0.99, 7.113]]}}, "run_times": ["melt and quench on the learned potential PET-MAD-S 1.6 (with VASP's single points, to correct its pressure), 6 runs (99 to 101 atoms): 2,053 to 3,071 s each on 16 vCPUs (AMD EPYC).", "r²SCAN+rVV10 relaxation in VASP, 6 runs (99 to 101 atoms): 774 to 1,893 s each on 16 vCPUs (AMD EPYC, Intel Xeon).", "r²SCAN response to a field in VASP, 4 runs (99 to 101 atoms): 1,358 to 2,921 s each on 16 vCPUs (AMD EPYC).", "r²SCAN+rVV10 force constants in VASP, 4 runs (99 to 101 atoms): 1,161 to 1,459 s each on 16 vCPUs (AMD EPYC, Intel Xeon).", "r²SCAN+rVV10 elastic constants in VASP, 4 runs (99 atoms): 1,314 to 2,217 s each on 16 vCPUs (AMD EPYC, Intel Xeon).", "HSE06 levels in VASP, 4 runs (99 to 101 atoms): 199 to 333 s each on 16 vCPUs (AMD EPYC, Intel Xeon).", "r²SCAN optical spectrum in VASP, 4 runs (99 to 101 atoms): 1,057 to 3,218 s each on 16 vCPUs (AMD EPYC, Intel Xeon).", "r²SCAN+rVV10 elastic constants in VASP, with no result, 2 runs: 2,249 to 2,428 s each on 16 vCPUs (AMD EPYC)."]}